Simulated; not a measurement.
{"formula": "Li4SeO5", "space_group": "C2/c", "property": "point defect", "of": {"defect": "interstitial H"}, "method": {"name": "HSE06 supercell at one k-point, with the atoms held where r²SCAN left them after a search in PBEsol, and corrected for its size", "program": "VASP 6.6.1, with our DFT code for the band gap and the permittivities, and pydefect 0.10.1 for the correction"}, "notes": ["Charges from +1 to −1 were calculated, in a supercell of 80 atoms whose images lie 9.7 Å apart. There, at one mean-value k-point, away from Γ, VASP relaxed eleven defect structures with PBEsol, and then, with r²SCAN, the best at each charge that the defect held. A relaxation stops, often at its first step in the second functional, once it is predicted to gain under 4 meV more in the first or 8 meV in the second, and that gain is counted. One that runs out of steps may have up to 50 meV left. The size correction (after Kumagai and Oba) uses a static permittivity of 5.8 to 12.8 by axis.", "Only its likeliest places were calculated, so a lower one may have been missed. Only the nearest neighbours are listed, so longer bonds may be left out.", "The remaining notes are on the crystal's structure and ground state.", "The gap in r²SCAN is typically 20 to 30% too narrow, by our tests."], "caution": "Some of these results are doubtful; see the notes after them.", "structure": {"cell": {"a": 8.692, "b": 5.725, "c": 7.797, "beta": 98.22}, "sites": [["Li", "8f", 0.1063, 0.1717, 0.4432], ["Li", "8f", 0.1984, 0.3354, 0.1464], ["Se", "4e", 0, 0.6714, 0.25], ["O", "4e", 0, 0.3711, 0.25], ["O", "8f", 0.0889, 0.1785, 0.9265], ["O", "8f", 0.178, 0.3288, 0.6596]], "relaxed_in": "r²SCAN", "starting_structure": "a calculated one from the Materials Project"}, "values": {"host_band_gap_eV": 4.81, "stable_charges": [1, 0, -1], "transition_levels": [{"charges": "+1/0", "above_valence_band_eV": 3.41, "below_conduction_band_eV": 1.4}, {"charges": "0/-1", "above_valence_band_eV": 3.7, "below_conduction_band_eV": 1.1}]}, "ground_state": {"method": "r²SCAN", "program": "our DFT code", "energy_above_hull_meV_per_atom": 0, "magnetic_order": "none"}, "notes_on_the_results": {"notes": ["VASP then ran HSE06 on four of the defect's structures and on the perfect cell, with the atoms held. Those are the states that were stable in r²SCAN or might become so, and the hybrid hasn't tested any other charge. The valence-band top is the perfect cell's highest level, moved by r²SCAN's step from its k-point to the true top, and the gap of 4.8 eV is HSE06's by our DFT code.", "As the Fermi level rises through the gap, the defect's charge goes from +1 to 0, then −1. (+1/0) lies 3.41 eV above the valence-band top and 1.40 eV below the conduction-band bottom. (0/−1) lies 3.70 eV above the valence-band top and 1.10 eV below the conduction-band bottom.", "Counting from the valence-band top, the study from r²SCAN's energies, in the same gap, has (+1/0) at 3.16 eV; (0/−1) at 3.63 eV.", "At a charge of +1, it has 1 O at 0.98 Å. At a charge of 0, with one unpaired electron and 87% of the atoms' spin on three O and one Se, it has 1 O at 0.97 Å. At a charge of −1, it has 1 O at 0.97 Å.", "In r²SCAN the lowest state at a charge of −1 came from the proton's own structure, and lies 1.04 eV below the best from the other starting structures. From +1 to that state the H stays bonded to O, and one Se–O bond lengthens from 2.12 to 2.45 Å.", "HSE06 often makes so wide a gap too narrow, by a few tenths of an eV or, in the widest, by over 2 eV, so levels may lie further from one edge or both than is given, and one just inside the true gap may be missed.", "The remaining notes are on the crystal's structure and ground state.", "Learned potentials relaxed some other structures of this formula and put them higher, and DFT didn't calculate them, so one may still be lower."], "on_the_method": {"known_error": "This sort of defect wasn't checked systematically, but donors' levels deeper than 0.1 eV were 0.3 eV from measured ones on average, and anion vacancies' 0.5 eV."}}, "run_times": {"this_property": ["Our DFT code, r²SCAN single point (20 atoms, 48 k-points): 14 s on 4 vCPUs (Intel Xeon Platinum 8175M).", "Our DFT code, HSE06 single point with band energies (20 atoms, 30 k-points, bands at 2 k-points): 23 s on 16 vCPUs (AMD EPYC).", "Our DFT code, r²SCAN single point with band energies (20 atoms, 108 k-points, bands at 4 k-points): 7 s on 4 vCPUs (AMD EPYC).", "Our DFT code, r²SCAN DFPT Γ-point phonons, permittivity and Born charges with their ground state (20 atoms, 48 k-points, further k-points of its own for the field's response): 25 s on 16 vCPUs (AMD EPYC).", "pydefect, finite-size charge corrections, 15 runs: 2 to 3 s each on 4 vCPUs (AMD EPYC), summing to 37 s.", "Its runs, timed or not, include those on the perfect crystal, and the semilocal search for the defect's structures."]}}